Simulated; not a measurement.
{"formula": "Y4Ni10Ga21", "space_group": "C2/m", "property": "plasma frequency and Fermi velocity", "method": {"name": "r²SCAN", "program": "The DFT code and BoltzTraP2 26.3.1", "known_error": "In our tests on 28 metals, its plasma frequencies missed the measured ones by 13% in the median and were mostly too high, most of all in the magnets Fe and FeSn, at 1.7 and 2.6 times the measured."}, "notes": ["BoltzTraP2 interpolated the bands from 6166 irreducible k-points. The sums over the Fermi surface are at 300 K, without spin–orbit coupling. The plasma frequency is Drude's, unscreened. All electrons are taken to have one mean free path λ, which isn't calculated. Correlations that make electrons heavier are left out."], "values": {"plasma_frequency_eV": 3.63, "rms_fermi_velocity_1e5_m_per_s": 5.22, "resistivity_times_mean_free_path_1e-16_ohm_m2": 20.6, "lowest_plasma_frequency_eV": 1.76, "highest_plasma_frequency_eV": 5.51, "resistivity_times_mean_free_path_along_best_axis_1e-16_ohm_m2": 9.37, "resistivity_times_mean_free_path_along_worst_axis_1e-16_ohm_m2": 71.6}, "structure": {"cell": {"a": 20.776, "b": 4.054, "c": 15.304, "beta": 124.88}, "sites": [["Y", "4i", 0.271, 0, 0.6774], ["Y", "4i", 0.3806, 0, 0.1673], ["Ni", "4i", 0.0012, 0, 0.6845], ["Ni", "4i", 0.1529, 0, 0.3896], ["Ni", "4i", 0.2511, 0, 0.8855], ["Ni", "4i", 0.3687, 0, 0.3966], ["Ni", "4i", 0.4761, 0, 0.8941], ["Ga", "2a", 0, 0, 0], ["Ga", "4i", 0.0397, 0, 0.8686], ["Ga", "4i", 0.1017, 0, 0.4984], ["Ga", "4i", 0.1128, 0, 0.2041], ["Ga", "4i", 0.1258, 0, 0.6937], ["Ga", "4i", 0.2033, 0, 0.0035], ["Ga", "4i", 0.2531, 0, 0.2061], ["Ga", "4i", 0.2995, 0, 0.4973], ["Ga", "4i", 0.3832, 0, 0.9471], ["Ga", "4i", 0.4347, 0, 0.7042], ["Ga", "4i", 0.4949, 0, 0.4102]], "relaxed_in": "r²SCAN", "starting_structure": "a calculated one from the Materials Project"}, "ground_state": {"method": "r²SCAN", "program": "dft", "energy_above_hull_meV_per_atom": 18, "magnetic_order": "none"}, "notes_on_the_results": {"notes": ["The plasma frequency is 5.51 eV along b, 2.45 at 4° from c and 1.76 at 4° from the normal to the bc plane, with a root mean square of 3.63. On their own k-mesh, these sums have 0.28 states per eV and atom at the Fermi level.", "The resistivity times λ is 9.37 × 10⁻¹⁶ Ω m² along b, 40.4 at 6° from c and 71.6 at 6° from the normal to the bc plane, with a harmonic mean of 20.6."]}, "run_times": {"this_property": ["r²SCAN single point with band energies, 25 runs (35 atoms, 96 k-points): from 41 s (bands at 43 k-points) to 5.1 min (bands at 560 k-points) on 16 vCPUs, summing to 90 min.", "BoltzTraP2, band interpolation and Boltzmann transport, 5 runs (35 atoms, 15 bands): from 3 s (43 irreducible k-points) to 29 s (2,093 irreducible k-points) on 4 vCPUs (AMD EPYC), summing to 50 s.", "BoltzTraP2, band interpolation and Boltzmann transport (35 atoms, 15 bands, 6,166 irreducible k-points): 2.0 min on 32 vCPUs (AMD EPYC).", "Together these used 25 vCPU-hours."]}}